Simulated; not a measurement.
{"formula": "HoNiSb", "space_group": "F-43m", "property": "the paramagnet's gap, local moments and mass enhancement, from its d electrons' repulsion", "method": {"name": "DFT+DMFT, starting from the crystal as relaxed in r²SCAN", "program": "w2dynamics 1.1.5; Quantum ESPRESSO 7.5; TRIQS 4.0.2", "settings": {"double_counting": "fixed", "kelvin": 600, "anion_u": true}, "run_in": "r²SCAN+DMFT at 600 K with a fixed double counting", "by_quantity": ["band gap: r²SCAN+DMFT at 600 K with a fixed double counting, paramagnetic"], "in_general": "Dynamical mean-field theory solves open d shells' density–density repulsion by quantum Monte Carlo, without magnetic order, spin–orbit coupling or correlations between atoms. It starts from DFT, with a fixed U lowering anions' p levels. U is from linear response (±0.5 eV), and J 70% of the atom's. Gaps are mostly within 1 eV of measurement (Fe₂O₃'s is nearly doubled), γ within about threefold. Some Mott insulators stay metallic. Its bands are r²SCAN's, or PBEsol's if that loop fails, lets a d count run away or loses a high spin. In our tests its gaps on r²SCAN's and PBEsol's bands differed by up to about 0.8 eV, either way. On r²SCAN's its γ was lower in 9 of 10 metals, typically by 15%, and so further below measurement in 8. On r²SCAN's bands over a third of the high-spin oxides of Mn, Fe and Co didn't settle, and so got no values. On PBEsol's, the fluoride MnF₂'s gap is 2 to 4 eV too narrow. Quantum ESPRESSO gives the bands and U. TRIQS gives the orbitals and lattice sums, and w2dynamics the Monte Carlo, which TRIQS repeats. Our own scripts run the loop, fit the self-energy, and derive gaps, masses and γ.", "caveats": ["A broad band may give none, though it holds many states. The gap is found from a self-energy that is continued from imaginary frequencies, so gaps that differ by under about 0.4 eV may differ only by noise.", "Hund's coupling, the double counting and the use of a U on anions were chosen here to suit measured gaps, masses and heat capacities, perhaps including this crystal's.", "Our PAW files hold the 4f electrons of Ho in the core, as those of a trivalent ion, so its 4f moments and levels are left out unless a method treats that shell by name."]}, "structure": {"cell": {"a": 6.286}, "sites": [["Ho", "4a", 0, 0, 0], ["Ni", "4c", 0.25, 0.25, 0.25], ["Sb", "4b", 0.5, 0.5, 0.5]], "relaxed_in": "r²SCAN", "starting_structure": "a measured one from the Crystallography Open Database"}, "values": {"paramagnet's_state_by_DMFT_(insulator_semimetal_bad_metal_damped_metal_or_Fermi_liquid)": "insulator", "paramagnet's_gap_by_DMFT_in_eV": 0.3, "magnetic_ions'_share_of_the_states_at_the_poorer_edge_of_the_gap_by_DMFT_taken_as_0_if_there_is_no_gap_or_a_wide_band_sets_it_in_%": 0, "mass_enhancement_by_DMFT": null, "electronic_heat_capacity_coefficient_γ_by_DMFT_per_formula_unit_in_mJ/(mol_K²)": null, "paramagnet's_largest_lasting_local_moment_along_one_axis_by_DMFT_in_μB": 0.0, "largest_instantaneous_local_moment_along_one_axis_by_DMFT_in_μB": 0.92}, "notes_on_the_results": {"notes": ["The paramagnet is an insulator, with a gap of 0.3 eV, where the bands have a gap of 0.4 eV. In their nearest 0.5 eV, the main bodies of states are 36% Ni d on the filled side and 28% Ni d on the empty one. They begin 0.3 eV further apart than the gap's edges, so the few states that set it may be of another kind.", "Ni's d shell holds 9.13 electrons with its share of the bonds (9.03 in the bands), and that number fluctuates by ±0.66. Electrons in each orbital: t₂ 1.83 × 3; e 1.83 × 2.", "Ni's moment is 0.92 μB at any instant, as a root mean square along one axis, and 0.01 μB of that lasts rather than being screened. Its d states peak at about −1.7 eV from the middle of the gap. Peaks that lie over 1 eV away are rough, and may merge. A broad band may give none, though it holds many states. The gap is found from a self-energy that is continued from imaginary frequencies, so gaps that differ by under about 0.4 eV may differ only by noise."], "on_the_method": {"caveats": ["In their nearest 0.5 eV, the main bodies of states are 36% Ni d on the filled side and 28% Ni d on the empty one. They begin 0.3 eV further apart than the gap's edges, so the few states that set it may be of another kind."]}}, "run_times": {"this_calculation": ["Quantum ESPRESSO, DFPT@PBEsol linear-response Hubbard U with its ground state (3 atoms, 1 perturbed atom, coarse k- and q-meshes): 66 s on 16 vCPUs (AMD EPYC)."]}}